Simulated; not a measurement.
{"property": "capture of carriers at a defect's level", "host": "monoclinic HfO₂", "formula": "HfO2", "space_group": "P2_1/c", "defect": "La on a site of Hf next to Lu on a site of Hf", "symbol": "La_Hf–Lu_Hf", "level": "(-1/-2)", "method": "Every value is calculated by DFT, and not measured, in our plane-wave PAW DFT code. Each is under its method's name: the screened hybrid HSE06; DD-r²SCAN, which is r²SCAN with a share of 1/ε∞ = 0.22 of unscreened exact exchange; the middle-range hybrid HISS; or plain r²SCAN, whose gap is too narrow. The cell has 144 sites, on r²SCAN's lattice, with one mean-value k-point and smooth cutoffs centred on 510 eV (HSE06 and HISS) and 540 eV (DD-r²SCAN and r²SCAN). Each charge's start came from a search of many sites, shapes and spins in r²SCAN and HSE06, on an earlier build. HSE06 relaxed those starts. To find two states that a downhill path joins, one charge's structure is then given the other charge and relaxed. Each method relaxed both states at those spins, and followed each along the line through the minima, with closed shells kept unpolarised. Lower electronic states were searched for at both minima's structures, and not at the other points. The points take a looser SCF tolerance than the default, which moved a test's energy by under 0.2 meV. Where the carrier leaves its orbital on the defect, the difference of the two curves is extended as a straight line. Levels have Kumagai and Oba's correction (Phys. Rev. B 89, 195205), and count from that method's own band edges. The ions beyond the cell are added, as a second vibration that a point charge displaces, to the relaxation energies, Huang–Rhys factors, light, barriers and cross-sections. Cross-sections follow Alkauskas, Yan and Van de Walle (Phys. Rev. B 90, 075202), on each method's anharmonic curves. All take HSE06's electron–phonon coupling with the bands within 26 meV of the edge, uncorrected for the cell's charge, and a point charge's Sommerfeld factor at HSE06's harmonic mean mass. That analysis is by our own code. There is no spin–orbit coupling, dispersion term, vibrational entropy or narrowing of the gap by vibrations.", "lab_check": {"result": "This kind missed most of the marks that were set before it was compared with measurements. Only its levels passed. The figures are HSE06's, mostly for Si, Ge and GaN, and no gate oxide or silicon nitride was checked.", "levels": "Passed in HSE06 and DD-r²SCAN, and missed in the other two. 55 of 57 were found, and missed by 0.13 eV on average (10% of the gap), and by up to 0.67. DD-r²SCAN's missed by 0.13, HISS's by 0.18 and r²SCAN's by 0.28. Differences within a host missed by 0.14 eV, which is 90% of their mean size, though those over 0.2 eV had the right sign in 93% of pairs. The only three in oxides (Ga₂O₃ and ZnO) were all about 0.4 eV too shallow (34 to 71% of their depth). HSE06's gaps of GaN and AlN are 8% too narrow, and the other hybrids' 5 to 16% too wide. Oxides' gaps may be further off.", "relaxation_energies": "Missed. 20 were too large by 0.17 eV on average (53% of the measured mean), as an offset and not a factor, and the other hybrids' were larger still. In GaN about 0.07 eV of that comes from how the measured ones are defined. Changes within a host were good to 28%, and those over 0.1 eV had the right sign in 96% of pairs. Ten phonon energies were 37% too low, largely as they leave out the ions beyond the cell.", "light": "Missed. All 16 energies were too low, by 0.45 eV on average (17%; DD-r²SCAN's missed by 12% and HISS's by 11%) and by up to 1.3 in ZnO, though changes over 0.2 eV within a host all had the right sign. Ten widths in GaN were within 11% on average, but their order was unreliable.", "cross_sections": "Missed badly. 30 of 44 got a value. The 16 that release under three times their relaxation energy were off by a median factor of 10, and by up to 10⁵. The other 14 were off by a median factor of about 6,000, and by up to 10¹⁰ or more, nearly all too low, as were all 7 at attractive centres.", "barriers": "Missed. The cross-sections' own had a value for only 11, which missed by 0.02 eV on average, or as much as their size. Of the 16 classical barriers on the curves, 8 were under 0.1 eV, and the rest were 0.12 to 2.3 eV. So a high barrier or a small cross-section here doesn't show that the real capture is slow."}, "known_error": "A random sample, of 69 levels of 25 defects, was repeated in HSE06 in a cell about twice as large, at one k-point. In gaps over 2 eV the levels moved by 0.3% of the gap on average, the relaxation energies by 1.5% of their mean and the barriers by 5% of theirs. In narrower gaps those were 1.3%, 7% and 27%, the last mostly in a few cases. Cross-sections typically moved under twofold, but at worst by over 10⁵ (in Ge). By the later, fuller set of those repeats, about one in nine distances between the minima, and one in seven Huang–Rhys factors, moved by 10% or more. Searching 26 crossings in all coordinates changed their barriers by about 20% of their mean, and lowered 5 by over 0.1 eV. In a small cell, VASP's HSE06 repeated 172 sums of the two relaxation energies to 0.3% of their mean in the wider gaps, and to 0.5% in the narrower. In one more it ended in another electronic state, and was 55% higher. A barrier that rests on an extended curve is rough. Searching 61 defects again, with three times the random moves, found a lower state at 7 of their 183 stable charges (4%).", "definitions": "Q is the mass-weighted distance along the straight line from the higher charge's minimum (x = 0) to the lower's (x = 1). A charge's relaxation energy is its energy at the other's structure above its own minimum. Its phonon energy is from the cell's curvature along Q about that minimum, and its Huang–Rhys factor counts the phonons in its relaxation. A barrier on the curves is the least classical energy at which the two states meet, with the carrier at its band's edge. Tunnelling or a crossing off the line can make a real activation energy far lower, and a repulsive centre's field adds to it. Marcus's is (released − λ)²/4λ, for the mean relaxation energy λ, where the two are within twofold. A capture is inverted if it releases more than the final charge's relaxation energy. Light's energies are vertical ones, between the level and that band's edge. They're given where they lie in the gap and both charges keep the carrier on the defect, and don't show that it glows. A width is at half height, for a Gaussian. It takes one vibration along the line for all those in the cell, and so is narrower than they would give wherever soft and stiff ones both take part. A cross-section is for direct capture by many phonons alone, into one final structure, and is the coefficient over √(3kT/m), with the density-of-states mass. It leaves out capture through excited or hydrogen-like states, other vibrations, Auger capture and light, so a real one can be far larger. The carrier is taken to be in its band, though many oxides trap holes by themselves. A host's atom between the sites, with an empty site beside it, has sometimes just swung aside by about 1 Å, with its bonds whole. A small v is a vacancy.", "notes_with_values_in_HSE06_unless_they_name_another_method": ["In this host HSE06 traps a hole with no defect, about 0.11 eV from its band's edge. So a defect binds one only by as much as its level is deeper than that.", "Some of these results are doubtful; see the notes after them."], "band_gap_eV": {"HSE06": 5.72, "DD-r²SCAN": 6.58, "HISS": 6.58, "r²SCAN": 4.59}, "level_above_valence_band_eV": {"HSE06": 1.17, "DD-r²SCAN": 1.62, "HISS": 1.63, "r²SCAN": 0.57}, "distance_between_the_minima_u½Å": {"HSE06": 3.3, "DD-r²SCAN": 3.28, "HISS": 3.28, "r²SCAN": 2.88}, "longest_move_of_an_atom_Å": {"HSE06": 0.19, "DD-r²SCAN": 0.2, "HISS": 0.2, "r²SCAN": 0.15}, "part_of_each_relaxation_energy_from_ions_beyond_the_cell_eV": 0.28, "states": [{"charge": -1, "net_spin_μB": 1, "structure_in_HSE06": "One La lies on a 7-fold site of Hf, with 7 O at 2.24 to 2.44 Å. One Lu lies on a 7-fold site of Hf, with 7 O at 2.12 to 2.47 Å. Those two atoms are 3.89 Å apart.", "relaxation_is_a_rough_one_from_an_extended_curve_in": "r²SCAN", "relaxation_energy_eV": {"HSE06": 1.02, "DD-r²SCAN": 1.12, "HISS": 1.22, "r²SCAN": 0.8}, "phonon_energy_meV": {"HSE06": 27, "DD-r²SCAN": 28, "HISS": 29, "r²SCAN": 23}, "Huang_Rhys_factor": {"HSE06": 31.0, "DD-r²SCAN": 33.0, "HISS": 36.0, "r²SCAN": 26.0}}, {"charge": -2, "net_spin_μB": 0, "structure_in_HSE06": "One La lies on a 7-fold site of Hf, with 7 O at 2.19 to 2.45 Å. One Lu lies on a 7-fold site of Hf, with 7 O at 2.08 to 2.42 Å. Those two atoms are 3.87 Å apart.", "relaxation_energy_eV": {"HSE06": 1.46, "DD-r²SCAN": 1.52, "HISS": 1.6, "r²SCAN": 1.12}, "phonon_energy_meV": {"HSE06": 29, "DD-r²SCAN": 30, "HISS": 31, "r²SCAN": 29}, "Huang_Rhys_factor": {"HSE06": 43.0, "DD-r²SCAN": 44.0, "HISS": 46.0, "r²SCAN": 33.0}}], "electron_capture": {"reaction": "La_Hf–Lu_Hf(-1) + e⁻ → La_Hf–Lu_Hf(-2)", "centre": "repulsive", "energy_released_eV": {"HSE06": 4.55, "DD-r²SCAN": 4.96, "HISS": 4.95, "r²SCAN": 4.02}, "Marcus's_barrier_eV": {"HSE06": 2.21, "DD-r²SCAN": "over 2.5", "HISS": 2.22, "r²SCAN": 2.44}, "emitted_light_eV": {"HSE06": 3.09, "DD-r²SCAN": 3.44, "HISS": 3.35, "r²SCAN": 2.9}, "its_width_at_0_K_eV": {"HSE06": 0.6, "DD-r²SCAN": 0.62, "HISS": 0.64, "r²SCAN": 0.55}, "absorbed_light_that_frees_the_carrier_eV": {"HSE06": 5.56, "DD-r²SCAN": 6.07, "HISS": 6.17}, "doubts_on_the_cross_section": "In HSE06 the capture releases over three times its relaxation energy, where one vibration gives far too little, and other routes usually take over.", "direct_multiphonon_cross_section_at_300_K_cm²": {"HSE06": "under 1e-24", "DD-r²SCAN": "under 1e-24", "HISS": "under 1e-24", "r²SCAN": "under 1e-24"}, "in_HSE06": {"coupling_eV_per_u½Å": 0.013, "coupling_taken_at": "La_Hf–Lu_Hf(-2)", "Sommerfeld_factor_at_300_K": 0.009}}, "hole_capture": {"reaction": "La_Hf–Lu_Hf(-2) + h⁺ → La_Hf–Lu_Hf(-1)", "centre": "attractive", "energy_released_eV": {"HSE06": 1.17, "DD-r²SCAN": 1.62, "HISS": 1.63, "r²SCAN": 0.57}, "barrier_rests_on_an_extended_curve_in": "HSE06, DD-r²SCAN, HISS and r²SCAN", "barrier_on_the_curves_eV": {"HSE06": 0.01, "DD-r²SCAN": 0.09, "HISS": 0.05, "r²SCAN": 0.02}, "Marcus's_barrier_eV": {"HSE06": 0.0, "DD-r²SCAN": 0.02, "HISS": 0.01, "r²SCAN": 0.04}, "emitted_light_eV": {"HSE06": 0.16, "DD-r²SCAN": 0.51, "HISS": 0.41}, "absorbed_light_that_frees_the_carrier_eV": {"HSE06": 2.63, "DD-r²SCAN": 3.14, "HISS": 3.22, "r²SCAN": 1.69}, "doubts_on_the_cross_section": "A value over 1.4e-14 cm² passes what s-wave scattering allows at 300 K, so it only shows that the capture is very fast.", "direct_multiphonon_cross_section_at_300_K_cm²": {"HSE06": 1.5e-13, "DD-r²SCAN": 2.2e-14, "HISS": 5.1e-14, "r²SCAN": 6.7e-14}, "its_range_among_the_hybrids_in_decades": 0.8, "in_HSE06": {"coupling_eV_per_u½Å": 0.011, "coupling_taken_at": "La_Hf–Lu_Hf(-1)", "Sommerfeld_factor_at_300_K": 30.0, "coefficient_at_300_K_cm³_per_s": 9.8e-07, "cross_section_cm²": {"150 K": 2.9e-13, "450 K": 9.7e-14}, "its_activation_energy_near_300_K_eV": -0.03}}, "agreement_between_methods": {"the_level_lies": {"in the gap's lower half": "HSE06, DD-r²SCAN, HISS and r²SCAN"}, "the_lower_barrier_on_the_curves_is": {"the hole's": "HSE06, DD-r²SCAN, HISS and r²SCAN"}, "the_electron's_capture_is": {"inverted": "HSE06, DD-r²SCAN, HISS and r²SCAN"}, "the_hole's_capture_is": {"inverted": "HSE06, DD-r²SCAN and HISS", "not inverted": "r²SCAN"}, "range_of_λ_among_the_hybrids_as_percent_of_its_mean": 13}, "atoms_in_HSE06": {"orbital_that_takes_the_carrier": "By Löwdin's projections at x = 0.5 and one k-point, which can make like atoms differ, it has 44% on O2 (mostly p), 30% on O13 (mostly p) and 6% on La1 (mostly p), and 3% on the half of the atoms that is furthest from the defect.", "bonds_and_near_distances_that_change_most_Å_from_-1_to_-2": ["O2–O13 2.12 → 2.45", "Hf3–O13 2.184 → 2.056", "La1–O2 2.303 → 2.192", "O4–Lu1 2.193 → 2.285", "Hf1–O14 2.065 → 2.147", "Hf1–O2 2.071 → 1.996", "O13–Hf2 2.208 → 2.158"], "columns": "atom | place at x = 0, in Å from the defect's middle | move to x = 1, in Å | moments at x = 0 and 1, in μB | Bader charges likewise", "nearest_atoms": ["La1 | -1.41 1.31 0.23 | -0.07 0.02 0.01 | 0.05 0.00 | 2.19 2.16", "Lu1 | 1.41 -1.31 -0.23 | -0.01 0.10 0.09 | 0.00 0.00 | 2.23 2.22", "O1 | -0.52 -2.18 -0.42 | 0.02 -0.03 -0.01 | 0.00 0.00 | -1.38 -1.38", "O2 | 0.70 0.49 0.65 | -0.19 0.01 -0.02 | 0.50 0.00 | -1.04 -1.36", "O3 | 2.08 -2.69 1.33 | -0.01 -0.01 0.00 | 0.00 0.00 | -1.42 -1.42", "O4 | 2.53 -2.79 -1.40 | -0.01 0.02 0.02 | 0.00 0.00 | -1.41 -1.41", "O5 | 0.53 -0.44 -2.08 | 0.04 -0.03 -0.03 | 0.00 0.00 | -1.38 -1.37", "O6 | -0.33 3.15 -0.46 | -0.03 0.03 0.00 | 0.00 0.00 | -1.35 -1.35", "O7 | 2.99 -0.01 -1.20 | 0.01 0.01 0.01 | 0.00 0.00 | -1.42 -1.42", "O8 | -2.33 -0.17 -1.28 | -0.01 -0.01 -0.01 | 0.00 0.00 | -1.40 -1.40", "O9 | -0.74 2.09 2.38 | -0.01 0.01 0.02 | 0.01 0.00 | -1.35 -1.35", "O10 | -2.73 -0.25 1.52 | -0.03 -0.01 0.01 | 0.00 0.00 | -1.40 -1.40", "O11 | -3.16 2.60 1.34 | -0.06 0.03 0.03 | 0.01 0.00 | -1.40 -1.41", "O13 | 2.54 -0.04 1.55 | 0.14 -0.06 0.03 | 0.37 0.00 | -1.17 -1.41", "Hf1 | 0.96 1.06 2.62 | 0.00 -0.05 -0.12 | 0.00 0.00 | 2.74 2.74", "Hf2 | 3.54 1.45 0.27 | 0.01 -0.04 0.03 | 0.00 0.00 | 2.77 2.77", "Hf3 | 3.16 -1.64 2.92 | 0.02 0.04 -0.02 | 0.02 0.00 | 2.76 2.75", "O14 | 1.61 2.51 3.94 | 0.00 -0.02 -0.03 | 0.00 0.00 | -1.41 -1.41"]}, "curves_in_HSE06": {"columns": "x | Q in u½Å | the cell's energy in eV above its own minimum, of La_Hf–Lu_Hf(-1) | of La_Hf–Lu_Hf(-2). Brackets mark a point that the curve leaves out, as one charge's electrons are changing their state there or before it, and a dash one that wasn't obtained.", "points": ["-1.48 | -4.87 | 2.628 | (7.873)", "-1.13 | -3.71 | 1.427 | 5.742", "-0.77 | -2.54 | 0.624 | 3.876", "-0.40 | -1.33 | 0.161 | 2.373", "0.00 | 0.00 | 0.000 | 1.173", "0.25 | 0.82 | 0.055 | 0.651", "0.50 | 1.65 | 0.209 | 0.286", "0.75 | 2.47 | 0.444 | 0.071", "1.00 | 3.30 | 0.733 | 0.000", "1.35 | 4.45 | (0.988) | 0.138", "1.73 | 5.71 | – | 0.599", "2.12 | 6.99 | – | 1.401", "2.53 | 8.32 | – | 2.602"]}, "host_crystal": {"primitive_cell_Å": ["5.1136 0.0000 -0.0068", "0.0000 5.1816 0.0000", "-0.8647 0.0000 5.2237"], "supercell_matrix": [[-1, 2, -1], [1, 2, 1], [2, -1, -1]], "nearest_image_Å": 12.4, "means_over_directions_in_r²SCAN": {"optical_permittivity": 4.55, "static_permittivity": 17.6, "mean_longitudinal_optical_phonon_meV": 83}, "masses_of_one_band_and_valley_in_HSE06": {"electron": {"density_of_states": 1.6, "harmonic_mean": 1.3}, "hole": {"density_of_states": 3.1, "harmonic_mean": 2.7}}}, "notes_on_the_results": {"notes_with_values_in_HSE06_unless_they_name_another_method": ["La_Hf–Lu_Hf(-1) is never the lowest charge (a negative U), by at least 0.10 eV: 0 and -2 are equal at 1.19 eV from the valence band's edge.", "This La_Hf–Lu_Hf(-2) lies 0.08 eV above the lowest that was found at that charge, and so is metastable. The level between the two charges' lowest states is at 1.09 eV from the valence band's edge.", "In the search for starts this pair at -2 lay above its separated parts at every Fermi level, so there it isn't bound, and would last only while they can't move."]}, "run_times": ["HSE06 relaxation and search for lower electronic states in our DFT code, 4 runs (144 atoms): 30 to 57 s each on one H100.", "HSE06 in our DFT code: both charges' relaxations, the points of both curves, and the searches for lower electronic states (144 atoms): 226 s on one H100.", "HSE06 relaxation of the perfect supercell, and band edges in the primitive cell, in our DFT code (144 atoms): 19 s on one H200.", "HSE06 electron–phonon couplings with the band edges in our DFT code (144 atoms): 160 s on one H100.", "DD-r²SCAN in our DFT code: both charges' relaxations, the points of both curves, and the searches for lower electronic states (144 atoms): 346 s on one H100.", "DD-r²SCAN relaxation of the perfect supercell, and band edges in the primitive cell, in our DFT code (144 atoms): 17 s on one H200.", "HISS in our DFT code: both charges' relaxations, the points of both curves, and the searches for lower electronic states (144 atoms): 402 s on one H100.", "HISS relaxation of the perfect supercell, and band edges in the primitive cell, in our DFT code (144 atoms): 49 s on one H200.", "r²SCAN in our DFT code: both charges' relaxations, the points of both curves, and the searches for lower electronic states (144 atoms): 1,551 s on 32 vCPUs (AMD EPYC 9755).", "r²SCAN relaxation of the perfect supercell, and band edges in the primitive cell, in our DFT code (144 atoms): 20 s on 32 vCPUs (AMD EPYC)."]}